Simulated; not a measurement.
{"formula": "RbSc(SeO4)2", "space_group": "P-3", "property": "refractive index and optical absorption", "method": {"name": "r²SCAN by independent particles, moved to HSE06's gap, without excitons, local fields, phonons or spin–orbit coupling", "program": "dft", "known_error": "In our tests on 54 crystals with direct gaps over 1.2 eV, it missed the refractive index measured below the gap by 3% on average, while Abbe numbers were about a quarter too high, and absorption near the edge was often only half the measured."}, "notes": ["The onsets share the error of HSE06's gap. In our tests on 19 crystals other than halides to which it gave over 6 eV, HSE06 missed the measured gap, mostly an edge of absorption, by 0.65 eV on average, and was usually too narrow.", "The remaining notes are on the crystal's structure and ground state.", "The gap in r²SCAN is typically 20 to 30% too narrow, by our tests."], "structure": {"cell": {"a": 5.2, "c": 8.451}, "sites": [["Rb", "1a", 0, 0, 0], ["Sc", "1b", 0, 0, 0.5], ["Se", "2d", "1/3", "2/3", 0.2847], ["O", "2d", "1/3", "2/3", 0.0936], ["O", "6g", 0.0615, 0.3469, 0.351]], "relaxed_in": "r²SCAN", "starting_structure": "a calculated one from the Alexandria database"}, "values": {"refractive_index_at_long_wavelengths": 1.66, "electronic_permittivity": 2.75, "refractive_index_at_589_nm": 1.68, "refractive_index_at_589_nm_by_polarisation": {"across c": 1.67, "along c": 1.68}, "birefringence_at_long_wavelengths": 0.011, "birefringence_at_589_nm": 0.011, "abbe_number": 50, "onset_of_direct_absorption_at_1_per_μm_eV": 6.35, "onset_above_band_gap_eV": 0.08, "onset_of_direct_absorption_at_10_per_μm_eV": 6.64, "direct_absorption_at_589_nm_per_μm": 0, "efficiency_of_an_ideal_solar_cell_0.5_μm_thick_by_direct_absorption_percent": 0.0}, "ground_state": {"method": "r²SCAN", "program": "dft", "energy_above_hull_meV_per_atom": 0, "magnetic_order": "none"}, "notes_on_the_results": {"notes": ["Every transition is moved up by 1.40 eV, which makes the least direct gap 6.33 eV, as in HSE06. The band gap in HSE06 is 6.27 eV, and without phonons nothing is absorbed between the two.", "The transition across r²SCAN's least direct gap, at L, is weak: its Kane energy 2|p|²/m is 0.06 eV, as a mean over polarisations (0.01 across c and 0.16 along c). The first transition at that point whose mean Kane energy is 1 eV or more lies 1.14 eV higher.", "The polarisations' onsets lie close together: their spread, from where one reaches 1 per μm to where all do, is 0.02 eV.", "Up to 13 eV, the mean ε₂, smoothed by 0.1 eV, has 5 peaks, of which the lowest in energy and the most prominent are 3.5 at 7.6 eV, 3.5 at 8.9 eV, 2.6 at 10.9 eV and 3.0 at 11.6 eV."]}, "run_times": {"this_property": ["HSE06 single point with band energies (12 atoms, 24 k-points, bands at 1 k-point): 9 s on 16 vCPUs (Intel Xeon).", "r²SCAN single point with independent-particle optics (12 atoms, 81 k-points, 96 bands, k·p interpolation between the k-points): 21 s on 4 vCPUs (AMD EPYC).", "r²SCAN single point with independent-particle optics (12 atoms, 81 k-points, 1 k-point for the optics, 30 empty bands): 9 s on 4 vCPUs (AMD EPYC).", "Together these used 4.4 vCPU-minutes."]}}